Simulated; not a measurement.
{"formula": "Na2Ga3Sb3", "space_group": "Pnma", "property": "electric field gradients and quadrupole couplings", "method": {"name": "r²SCAN+rVV10", "program": "dft", "known_error": "In our tests on 74 crystals, 83 quadrupole couplings of various elements lay typically 10% from the measured ones, and within 25% four times in five, though small ones can be far off."}, "notes": ["The gradients are for atoms at rest. Vzz is the tensor's principal value of largest size. A coupling is the size of eQVzz/h, for the isotope's tabulated quadrupole moment Q (Stone, IAEA, INDC(NDS)-0833, 2021). A site's number counts its element's sites in the structure's order.", "Spin–orbit coupling is left out, which can move the gradients at and beside Sb. In our tests it moved some heavy elements' by next to nothing, and Bi's in Bi₂Se₃ by over half.", "The remaining notes are on the crystal's structure and ground state.", "Without spin–orbit coupling, a narrow gap in r²SCAN+rVV10 of a compound of Sb, Te, Hg or Tl can be too wide as well as too narrow."], "caution": "Some of these results are doubtful; see the notes after them.", "structure": {"cell": {"a": 26.727, "b": 4.283, "c": 7.23}, "sites": [["Na", "4c", 0.0032, 0.25, 0.2213], ["Na", "4c", 0.183, 0.25, 0.2503], ["Ga", "4c", 0.1223, 0.25, 0.8968], ["Ga", "4c", 0.2923, 0.25, 0.0677], ["Ga", "4c", 0.3814, 0.25, 0.9521], ["Sb", "4c", 0.0718, 0.25, 0.5861], ["Sb", "4c", 0.2197, 0.25, 0.792], ["Sb", "4c", 0.4071, 0.25, 0.59]], "relaxed_in": "r²SCAN+rVV10", "starting_structure": "a calculated one from the Materials Project"}, "values": {"sites": {"Na1": {"Vzz_1e21_V_per_m2": -0.091, "asymmetry": 0.55, "isotope": "23Na", "quadrupole_coupling_size_MHz": 0.228, "highest_NQR_line_MHz": 0.12}, "Na2": {"Vzz_1e21_V_per_m2": 0.194, "asymmetry": 0.64, "isotope": "23Na", "quadrupole_coupling_size_MHz": 0.489, "highest_NQR_line_MHz": 0.261}, "Ga1": {"Vzz_1e21_V_per_m2": -3.37, "asymmetry": 0.62, "isotope": "69Ga", "quadrupole_coupling_size_MHz": 14.0, "highest_NQR_line_MHz": 7.41}, "Ga2": {"Vzz_1e21_V_per_m2": -6.53, "asymmetry": 0.51, "isotope": "69Ga", "quadrupole_coupling_size_MHz": 27.0, "highest_NQR_line_MHz": 14.1}, "Ga3": {"Vzz_1e21_V_per_m2": 2.76, "asymmetry": 0.5, "isotope": "69Ga", "quadrupole_coupling_size_MHz": 11.4, "highest_NQR_line_MHz": 5.94}, "Sb1": {"Vzz_1e21_V_per_m2": -10.4, "asymmetry": 0.14, "Vzz_axis": "along a", "isotope": "121Sb", "quadrupole_coupling_size_MHz": 137, "highest_NQR_line_MHz": 40.9}, "Sb2": {"Vzz_1e21_V_per_m2": 4.17, "asymmetry": 0.81, "Vzz_axis": "at 53° to its shortest bond (to Ga)", "isotope": "121Sb", "quadrupole_coupling_size_MHz": 54.7, "highest_NQR_line_MHz": 14.9}, "Sb3": {"Vzz_1e21_V_per_m2": -13.8, "asymmetry": 0.01, "Vzz_axis": "along a", "isotope": "121Sb", "quadrupole_coupling_size_MHz": 181, "highest_NQR_line_MHz": 54.4}}}, "ground_state": {"method": "r²SCAN+rVV10", "program": "dft", "energy_above_hull_meV_per_atom": 0, "magnetic_order": "none"}, "notes_on_the_results": {"notes": ["By Löwdin's projections, Sb1's p orbital along the axis of Vzz holds 1.37 electrons, and the two across it 1.14 each on average; Sb2's p orbital along the axis of Vzz holds 1.12 electrons, and the two across it 1.17 each on average; Sb3's p orbital along the axis of Vzz holds 1.47 electrons, and the two across it 1.13 each on average. These counts move charge from anions to cations, so they compare only between sites with like neighbours, and to about 0.03 electron. In our tests such counts followed large changes of a gradient, but not always those of about 10%.", "Where the asymmetry is near 1, Vzz's sign and axis say little."]}, "run_times": {"this_property": ["r²SCAN+rVV10 single point with electric field gradients (32 atoms, 48 k-points): 31 s on 16 vCPUs (AMD EPYC).", "r²SCAN+rVV10 single point (32 atoms, 48 k-points): 40 s on 16 vCPUs (AMD EPYC).", "Together these used 19 vCPU-minutes."]}}